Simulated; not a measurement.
{"formula": "Eu3Ir2H12", "space_group": "P-3m1", "property": "Mössbauer parameters", "of": {"nucleus": "193Ir"}, "method": {"name": "r²SCAN", "program": "dft", "known_error": "These runs use the DFT code's usual PAW data, as the ground state did."}, "notes": ["The hyperfine field rests on the calculated magnetic order, leaves out its orbital and dipolar parts, which can be as large, and isn't given as a value. It has hardly been tested at this nucleus, and may be several times off.", "Spin–orbit coupling is left out, which can move the gradients at and beside Eu and Ir. In our tests it moved some heavy elements' by next to nothing, and Bi's in Bi₂Se₃ by over half.", "The gradients are those of the magnetic state, whose order, uneven filling of the orbitals or slight distortion can give a site a gradient or an asymmetry that the structure's symmetry forbids.", "The remaining notes are on the crystal's structure and ground state.", "r²SCAN can make the volume of a compound of divalent Eu 5% too small.", "r²SCAN puts europium's filled 4f states too high, so the real gap may be much wider than r²SCAN's.", "The ground state's two gaps alone don't show whether spin–orbit coupling has inverted the bands.", "With spin–orbit coupling a gap in r²SCAN is usually too narrow, unless the bands are inverted, so it needn't be nearer the real one than the gap without.", "r²SCAN can choose the wrong magnetic order, or give one to a crystal that really has none."], "values": {"sites": {"Ir": {"isomer_shift_mm_per_s": 0.55, "quadrupole_splitting_mm_per_s": 0.05, "Vzz_1e21_V_per_m2": 0.34, "asymmetry": 0, "Vzz_axis": "along c", "contact_hyperfine_field_T": null}}}, "structure": {"cell": {"a": 5.1, "c": 8.442}, "sites": [["Eu", "1a", 0, 0, 0], ["Eu", "2d", "1/3", "2/3", 0.3625], ["Ir", "2d", "1/3", "2/3", 0.7522], ["H", "6i", 0.1771, 0.8229, 0.6387], ["H", "6i", 0.4848, 0.5152, 0.8696]], "relaxed_in": "r²SCAN", "starting_structure": "a guess, made by putting other elements into another crystal's structure, and relaxing or resizing it with learned potentials"}, "ground_state": {"method": "r²SCAN", "program": "dft", "energy_above_hull_meV_per_atom": 0, "magnetic_order": "ferromagnetic"}, "notes_on_the_results": {"notes": ["The parameters are for atoms at rest. Velocities are for the γ ray of 73 keV. The splitting has the sign of eQVzz, for the ground level's tabulated quadrupole moment Q of +751 mb (Stone, IAEA, INDC(NDS)-0833, 2021).", "At Ir the calculation gives a contact hyperfine field of −16.7 T, counted as positive along the crystal's net spin moment.", "By Löwdin's projections in the DFT code, Ir's d orbitals hold 7.96 electrons, and dxy + dx²−y² − (dxz + dyz)/2 − dz² is 0.00, with z along the axis of Vzz. These counts move charge from anions to cations, so they compare only between sites with like neighbours, and to about 0.03 electron. A positive imbalance makes Vzz more positive, but uneven p orbitals, which aren't counted, often outweigh it.", "The isomer shift is against Ir metal, from the density at the nucleus by a straight line that is fitted to the measured shifts of 7 sites. So few sites make the known error itself unsure, and five of them are complex ions, which we calculated in salts of our own choice."]}, "run_times": {"this_property": ["r²SCAN single point with electric field gradients (17 atoms, 8×8×8 k-mesh, spin-polarised): 2.4 min on 4 vCPUs (Intel Xeon).", "r²SCAN single point (17 atoms, 8×8×8 k-mesh, spin-polarised): 15 s on 16 vCPUs (AMD EPYC).", "Together these used 14 vCPU-minutes."]}}